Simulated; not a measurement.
{"formula": "Ag2Au5Ga", "space_group": "Pbam", "property": "relaxed structure and formation energy", "method": {"name": "r²SCAN", "program": "dft", "known_error": "On alloys and other crystals with few anions or none in our tests, it missed measured formation enthalpies by 0.05 eV per atom and volumes by 1.5% on average. Its competing phases and elements may have used any of our builds. Put on one zero, their energies agreed within 0.13 meV per atom in nine of ten, but about one magnetic run in fifty ended in another state."}, "notes": ["A learned potential took the relaxation's first steps, and DFT finished it. No distortion of lower symmetry was looked for, except any that an order of spins or orbitals brings, so the crystal may be unstable against one.", "The values with spin–orbit coupling rest on a further run, with no atom moved. All the others leave it out.", "The hull is built from a list of measured and predicted phases of these elements, in the same method. Most of those were relaxed by a learned potential and then loosely by DFT, which in a few left the potential's cell as it was.", "In our tests the cohesive energies of 22 transition metals missed by 0.4 eV per atom on average, and a compound carries its elements' errors in proportion.", "The states at the Fermi level are averaged over about 0.1 eV.", "A label such as Au1 counts that element's sites, in the structure's order.", "The formation energy is relative to fcc Ag, fcc Au and α-Ga.", "Our list of phases has no other structure of this formula, so none was compared."], "structure": {"cell": {"a": 5.662, "b": 11.225, "c": 4.353}, "sites": [["Ag", "4g", 0.1832, 0.1432, 0], ["Au", "2b", 0, 0, 0.5], ["Au", "4g", 0.1911, 0.3983, 0], ["Au", "4h", 0.047, 0.7378, 0.5], ["Ga", "2d", 0, 0.5, 0.5]], "relaxed_in": "r²SCAN", "before_relaxation": {"source": "a calculated one from the Alexandria database", "space_group": "Pbam", "cell": {"a": 5.707, "b": 11.496, "c": 4.349}, "sites": [["Ag", "4g", 0.1939, 0.1396, 0], ["Au", "2b", 0, 0, 0.5], ["Au", "4g", 0.2008, 0.3936, 0], ["Au", "4h", 0.0405, 0.739, 0.5], ["Ga", "2d", 0, 0.5, 0.5]]}}, "values": {"formation_energy_eV_per_atom": -0.077, "energy_above_hull_meV_per_atom": 28, "cohesive_energy_eV_per_atom": 3.29, "band_gap_eV": 0.0, "states_at_fermi_level_per_eV_per_atom": 0.28, "unenhanced_sommerfeld_coefficient_mJ_per_K2_per_mol_of_atoms": 0.65, "density_g_per_cm3": 15.25, "volume_Å3_per_atom": 17.29, "magnetic_order": "none", "formation_energy_with_spin_orbit_eV_per_atom": -0.075, "band_gap_with_spin_orbit_eV": 0.0, "states_at_fermi_level_with_spin_orbit_per_eV_per_atom": 0.28, "dimensions_of_bonding": 3, "is_polar": false, "nearest_neighbours_Å": {"Au–Ga": 2.68, "Ag–Au": 2.82}, "neighbours": {"Ag": "10 Au at 2.82 to 2.91 Å and 2 Ga at 3.25 Å", "Au1": "2 Ga at 2.83 Å, 4 Ag at 2.90 Å and 6 Au (2 at 2.95 and 4 at 3.02 Å) [cuboctahedron]", "Au2": "2 Ga at 2.69 Å, 4 Ag at 2.82 to 2.91 Å and 7 Au at 2.98 to 3.19 Å", "Au3": "1 Ga at 2.68 Å, 7 Au at 2.84 to 3.19 Å and 4 Ag (2 at 2.86 and 2 at 2.87 Å) [cuboctahedron]", "Ga": "8 Au (2 at 2.68, 4 at 2.69 and 2 at 2.83 Å) and 4 Ag at 3.25 Å [distorted cuboctahedron]"}, "shortest_distances_of_other_pairs_Å": {"Ag–Ag": 3.71}, "lowest_mixture_of_other_formulas": [{"formula": "Ag2Au3", "space_group": "P4/m", "share_of_atoms": 0.521, "formation_energy_eV_per_atom": -0.071, "structure_is_from": "OQMD"}, {"formula": "Au3Ga2", "space_group": "Pnma", "share_of_atoms": 0.312, "formation_energy_eV_per_atom": -0.187, "structure_is_from": "Alexandria"}, {"formula": "AgAu3", "space_group": "Pm-3m", "share_of_atoms": 0.167, "formation_energy_eV_per_atom": -0.06, "structure_is_from": "the Materials Project"}], "energy_above_that_mixture_meV_per_atom": 28}, "notes_on_the_results": {"notes": ["The relaxed crystal is itself among the listed phases, one from Alexandria.", "No lower state came from starting with parallel spins."]}, "run_times": {"relaxation_and_ground_state": ["The learned potential PET-MAD, first guess at the structure, which DFT may not use (16 atoms): 11 s on 4 vCPUs (Intel Xeon).", "r²SCAN single point, 2 runs (16 atoms): 17 s (120 k-points, light settings) and 46 s (32 k-points, spin-polarised) on 4 vCPUs (Intel Xeon).", "r²SCAN single point, 3 runs (16 atoms): from 10 s (336 k-points) to 15 s (120 k-points, spin-polarised, light settings) on 16 vCPUs, summing to 39 s.", "r²SCAN relaxation, 2 runs (16 atoms, 6 steps): 16 s (140 k-points) and 38 s (336 k-points) on 16 vCPUs (Intel Xeon).", "r²SCAN single point with band energies (16 atoms, 180 k-points, bands at 177 k-points): 45 s on 16 vCPUs (Intel Xeon).", "r²SCAN single point with density of states (16 atoms, 64 k-points, 512-point k-mesh for the density of states): 11 s on 16 vCPUs (AMD EPYC).", "r²SCAN+SOC single point with density of states (16 atoms, 64 k-points, 512-point k-mesh for the density of states): 55 s on 16 vCPUs (Intel Xeon).", "Together these used 59 vCPU-minutes."]}}